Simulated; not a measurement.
{"formula": "FeAl4", "space_group": "C2/c", "property": "magnetic moments under pressure", "method": {"name": "r²SCAN, from cells of slightly less and more volume with the shape and atoms relaxed, at 0 K", "program": "dft", "known_error": "In our tests of r²SCAN on three strongly magnetic metals, the net moment's fall with pressure was within 12% of the measured one in two of them, but three times too small in YFe₂, and in 29 crystals whose d ln m/d ln V was 1 or more, another meta-GGA found no magnetic order in half, and typically differed by a factor of two in the rest."}, "notes": ["The remaining notes are on the crystal's structure and ground state.", "r²SCAN puts the magnetic metals Cr, Fe and Co too low in energy beside many of their compounds, so one that has been made can seem unstable, most of all where that element is among its competing phases.", "r²SCAN can give a metal moments that are too large, or that the real one lacks, and can choose the wrong order."], "caution": "Some of these results are doubtful; see the notes after them.", "values": {"log_moment_slope_with_log_volume": 3.92, "hydrostatic_bulk_modulus_GPa": 81.9}, "structure": {"cell": {"a": 13.199, "b": 11.289, "c": 8.679, "beta": 127.97}, "sites": [["Fe", "4e", 0, 0.2176, 0.25], ["Fe", "8f", 0.2103, 0.4285, 0.842], ["Al", "4c", 0.25, 0.25, 0], ["Al", "4e", 0, 0.6157, 0.25], ["Al", "8f", 0.1131, 0.0571, 0.4613], ["Al", "8f", 0.1109, 0.2918, 0.5793], ["Al", "8f", 0.1212, 0.1595, 0.1441], ["Al", "8f", 0.1187, 0.3823, 0.281], ["Al", "8f", 0.2182, 0.4705, 0.1132]], "relaxed_in": "r²SCAN", "starting_structure": "a calculated one from the Alexandria database"}, "ground_state": {"method": "r²SCAN", "program": "dft", "energy_above_hull_meV_per_atom": 104, "magnetic_order": "ferromagnetic"}, "notes_on_the_results": {"notes": ["With 2% less and more volume (steps of 0.02 in ln V), and the shape and atoms relaxed, in the same magnetic order, the pressure changes by +1.77 and −1.50 GPa, which is a bulk modulus of 81.9 GPa. Each 1% of volume changes a by 0.32%, b by 0.25% and c by 0.26%, and the angles too.", "The integral of the spin density's size, which is 0.28 μB per atom, changes by −6.32% when squeezed and by +9.38% when stretched, so d ln m/d ln V is 3.92. The net moment changes by −0.054 and +0.088 μB per formula unit.", "Its elastic constants didn't settle whether the structure is mechanically stable, and these results are for it with its symmetry kept."]}, "run_times": {"this_property": ["r²SCAN relaxation in a fixed cell, 9 runs (30 atoms, 180 k-points, spin-polarised): from 84 s (3 steps) to 6.3 min (5 steps) on 16 vCPUs, summing to 28 min."]}}